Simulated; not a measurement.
{"formula": "SnGe3S4", "space_group": "Pm", "property": "quasiparticle band gap", "method": {"name": "G₀W₀ from r²SCAN, without phonons or spin–orbit coupling, but for the values that name the coupling", "program": "dft", "known_error": "In our tests on 16 semiconductors with heavy atoms, none an oxide, G₀W₀ from r²SCAN missed the measured band gap by 0.2 eV on average without spin–orbit coupling, and by 0.13 with it."}, "notes": ["For the gap with spin–orbit coupling, each band edge is moved as the coupling moves it in r²SCAN.", "The DFT code gives the quasiparticle levels, and our own scripts extrapolate them in plane waves and k-points and interpolate them onto a denser mesh of k-points.", "Coordinates of k are in the reciprocal axes of the conventional cell."], "values": {"band_gap_eV": 1.67, "gap_type": "indirect", "valence_top_at": "near k = (0.41, 0, −0.37)", "conduction_bottom_at": "near k = (0.1, 0.5, 0)", "least_direct_gap_eV": 1.94, "least_direct_gap_at": "Γ", "numerical_error_eV": 0.06, "quasiparticle_weight_at_valence_top": 0.77, "quasiparticle_weight_at_conduction_bottom": 0.79, "gap_between_the_same_states_in_r²SCAN_eV": 1.25, "gap_between_the_same_states_with_bare_exchange_eV": 5.6, "band_gap_with_spin_orbit_eV": 1.64, "conduction_bottom_with_spin_orbit_at": "near k = (0, 0.37, 0)", "least_direct_gap_with_spin_orbit_eV": 1.93}, "measured": ["Measured on Ge0.75Sn0.25S (Pnma): band gap 1.4 eV (nanostructure, diffuse reflectance).", "Measured on Ge0.75Sn0.25S (Pnma): smallest direct gap 1.43 eV (nanostructure, diffuse reflectance)."], "structure": {"cell": {"a": 4.435, "b": 3.693, "c": 10.702, "beta": 90.09}, "sites": [["Sn", "1a", 0, 0, 0], ["Ge", "1a", 0.2444, 0, 0.5053], ["Ge", "1b", 0.5161, 0.5, 0.2643], ["Ge", "1b", 0.7485, 0.5, 0.7528], ["S", "1a", 0.3933, 0, 0.7275], ["S", "1a", 0.8722, 0, 0.2419], ["S", "1b", 0.4016, 0.5, 0.0423], ["S", "1b", 0.8897, 0.5, 0.5353]], "relaxed_in": "r²SCAN+rVV10", "starting_structure": "a calculated one from the Open Quantum Materials Database"}, "ground_state": {"method": "r²SCAN+rVV10", "program": "dft", "energy_above_hull_meV_per_atom": 27, "band_gap_eV": 1.23, "band_gap_with_spin_orbit_eV": 1.2, "magnetic_order": "none"}, "notes_on_the_results": {"notes": ["G₀W₀ starts from r²SCAN without rVV10, whose gap on this structure is 1.25 eV.", "On 64 k-points, with the screening and the empty bands cut off at 100 eV, G₀W₀'s gap is an unconverged 1.53 eV. Extrapolating the mesh, from 32 and 64 points, changes that by +0.01 eV. Extrapolating the basis, by runs with harder PAW files and cutoffs of up to 260 eV on a coarser mesh, and by a remainder that is fitted to higher cutoffs in small cells, changes it by +0.13 eV. An edge lies between the mesh's points, where the correction is interpolated. The numerical error is about ±0.06 eV, mostly from the basis."]}, "run_times": {"this_property": ["G₀W₀@r²SCAN quasiparticle energies with their ground state, 4 runs (8 atoms): from 23 s (6 k-points, 438 bands, 100 eV screening cutoff) to 1.9 min (32 k-points, 438 bands, 100 eV screening cutoff) on 4 vCPUs (Intel Xeon), summing to 4.7 min.", "G₀W₀@r²SCAN quasiparticle energies with their ground state, 2 runs (8 atoms): 46 s (64 k-points, 438 bands, 100 eV screening cutoff) and 65 s (6 k-points, 1,712 bands, 260 eV screening cutoff) on 16 vCPUs (Intel Xeon).", "r²SCAN+rVV10 single point with band energies, 2 runs (8 atoms, 60 k-points): 9 s (bands at 3 k-points) and 17 s (bands at 26 k-points) on 4 vCPUs (Intel Xeon).", "r²SCAN single point, 2 runs (8 atoms): 8 s (60 k-points) and 16 s (210 k-points) on 4 vCPUs (AMD EPYC).", "r²SCAN single point with band energies, 3 runs (8 atoms, 60 k-points): from 11 s (bands at 20 k-points) to 30 s (bands at 108 k-points) on 4 vCPUs (AMD EPYC), summing to 65 s.", "r²SCAN+SOC single point with band energies (8 atoms, 60 k-points, with a search for the band edges over many further k-points): 8 s on 16 vCPUs (AMD EPYC).", "r²SCAN single point with band energies (8 atoms, 60 k-points, bands at 2 k-points): 9 s on 4 vCPUs (Intel Xeon).", "Together these used 59 vCPU-minutes."]}}